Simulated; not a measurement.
{"formula": "FeAuZn", "space_group": "P4/nmm", "property": "electric field gradients and quadrupole couplings", "method": {"name": "r²SCAN", "program": "dft", "known_error": "These runs use the DFT code's usual PAW data, as the ground state did."}, "notes": ["The gradients are for atoms at rest. Vzz is the tensor's principal value of largest size. A coupling is the size of eQVzz/h, for the isotope's tabulated quadrupole moment Q (Stone, IAEA, INDC(NDS)-0833, 2021).", "Spin–orbit coupling is left out, which can move the gradients at and beside Au. In our tests it moved some heavy elements' by next to nothing, and Bi's in Bi₂Se₃ by over half.", "The gradients are those of the magnetic state, whose order, uneven filling of the orbitals or slight distortion can give a site a gradient or an asymmetry that the structure's symmetry forbids. Where it makes a site's atoms differ, the largest is given. An NQR line leaves out the hyperfine field of that order, which would split it.", "The remaining notes are on the crystal's structure and ground state.", "r²SCAN puts the magnetic metals Cr, Fe and Co too low in energy beside many of their compounds, so one that has been made can seem unstable, most of all where that element is among its competing phases.", "r²SCAN can give a metal moments that are too large, or that the real one lacks, and can choose the wrong order."], "caution": "Some of these results are doubtful; see the notes after them.", "values": {"sites": {"Fe": {"Vzz_1e21_V_per_m2": 4.91, "asymmetry": 0.0}, "Au": {"Vzz_1e21_V_per_m2": -2.71, "asymmetry": 0.0, "Vzz_axis": "along c", "isotope": "197Au", "quadrupole_coupling_size_MHz": 35.9, "highest_NQR_line_MHz": 17.9}, "Zn": {"Vzz_1e21_V_per_m2": -1.94, "asymmetry": 0.0, "isotope": "67Zn", "quadrupole_coupling_size_MHz": 5.73, "highest_NQR_line_MHz": 1.72}}}, "structure": {"origin_choice": 2, "cell": {"a": 3.068, "c": 9.199}, "sites": [["Fe", "2c", 0.25, 0.25, 0.0618], ["Au", "2c", 0.25, 0.25, 0.3896], ["Zn", "2c", 0.25, 0.25, 0.7785]], "relaxed_in": "r²SCAN", "starting_structure": "a calculated one from the Alexandria database"}, "ground_state": {"method": "r²SCAN", "program": "dft", "energy_above_hull_meV_per_atom": 89, "magnetic_order": "antiferromagnetic"}, "notes_on_the_results": {"notes": ["At Au, a coarser mesh of k-points changes the gradient by 18%.", "By Löwdin's projections in the DFT code, Au's d orbitals hold 9.78 electrons, and dxy + dx²−y² − (dxz + dyz)/2 − dz² is +0.01, with z along the axis of Vzz. These counts move charge from anions to cations, so they compare only between sites with like neighbours, and to about 0.03 electron. A positive imbalance makes Vzz more positive, but uneven p orbitals, which aren't counted, often outweigh it.", "The gradient at Au is less sure than the known error says. Those of linear gold(I) were 11 to 38% too small, and those of square-planar gold(III) up to 1.9 mm/s off, most of all where the measured one is near zero.", "At Fe and Zn, a coarser mesh of k-points may change the gradient by up to a quarter, or by 0.04 × 10²¹ V/m² where it is small."]}, "run_times": {"this_property": ["r²SCAN single point with electric field gradients (12 atoms, 1,156 k-points, spin-polarised): 56 s on 16 vCPUs (Intel Xeon).", "r²SCAN single point with electric field gradients on a coarser k-mesh as a check (12 atoms, 512 k-points, spin-polarised): 51 s on 4 vCPUs (Intel Xeon).", "r²SCAN single point (12 atoms, 512 k-points, spin-polarised): 40 s on 16 vCPUs (AMD EPYC).", "Together these used 29 vCPU-minutes."]}}